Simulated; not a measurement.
{"material": "amorphous Si₆₈Ge₁₇Al₁₅ oxide", "family": "silicate glasses and oxynitrides", "design": {"base": "Si", "second": "Ge", "second_percent": 17, "third": "Al", "third_percent": 15, "fourth": null, "fourth_percent": 0, "nitrogen": 0}, "nominal_atomic_percent": {"Al": 5.13, "Ge": 5.81, "O": 65.81, "Si": 23.25}, "method": "One cell of this glass, which learned potentials quenched from the melt and DFT then relaxed. One cell's values scatter about the glass's. Springs kept the hot anions from pairing. So fast a quench leaves more disorder than a real glass has, and the composition may really crystallise or unmix. VASP then calculated the cells in r²SCAN+rVV10 at one k-point, without spin. A cell counts as relaxed if no force is over 0.15 eV/Å. A learned potential proposes how the ions follow a strain or a field, and directions in which it slides are pinned. That can leave one cell's modulus a fifth too high. The moduli are Voigt's averages, an upper bound. Neighbours are counted within 1.32 times the cation's usual distance to its three nearest anions, and their means are over the cations. The mean bond length averages each kind of bond's median. The formation energy is from the elements' crystals and molecules, whose runs had their own cutoff and k-meshes, with no correction. The electrons' responses are plain r²SCAN's. The spectrum is of independent electrons on a finer mesh, with the empty bands raised by HSE06's shift. Tauc's line is fitted where α is 30,000 to 100,000 per cm, and no gap is given where it ends well below the cells' lowest transitions. The index is at 633 nm, from ε∞ in a finite field, with that spectrum's dispersion.", "check_against_measurements": {"summary": "Against measurements on dense films and bulk glasses of oxides and oxynitrides, this method's mean error, and its root-mean-square error in a change, were: density 1% low and 5% (45 cases); Young's modulus 18% low and 21% (29 cases); index 1% high and 3% (34 cases); dielectric constant κ 3% low and 37% (76 cases); Tauc gap 13% low and 23% (31 cases, and 1 with no value). Over amorphous materials of all sorts, they were 1% high and 2% for 50 bond lengths, and 1% high and 13% for 53 coordination numbers. No formation energy or thermal conductivity was compared.", "properties": {"density": {"bar": "met", "least_change_taken_as_resolved": "12%"}, "Young's modulus": {"bar": "missed, with an error in a change of 21% (23% among films), against a bar of 11% and 64% for predicting no change", "least_change_taken_as_resolved": "26%"}, "refractive index": {"bar": "missed, with an error in a change of 4.1% among films, against a bar of 3.5% and 19% for predicting no change", "least_change_taken_as_resolved": "7%"}, "dielectric constant κ": {"bar": "missed, with an error in a change of 37% (45% among films), against a bar of 15% and 90% for predicting no change", "least_change_taken_as_resolved": "57%"}, "Tauc gap": {"bar": "missed, with an error in a change of 23%, against a bar of 9% and 39% for predicting no change", "least_change_taken_as_resolved": "26%"}, "mean bond length": {"bar": "missed, with an error in a change of 2.7% among films, against a bar of 2% and 22% for predicting no change", "least_change_taken_as_resolved": "4%"}, "mean coordination number": {"bar": "missed, with an error in a change of 13% (15% among films), against a bar of 10% and 69% for predicting no change", "least_change_taken_as_resolved": "17%"}}}, "atoms_in_the_cell": {"Al": 4, "Ge": 6, "O": 64, "Si": 23}, "density_g_per_cm3": 2.663, "youngs_modulus_gpa": 67.622, "mean_coordination": 4.0, "mean_bond_length_angstrom": 1.658, "formation_energy_ev_per_atom": -2.751, "static_dielectric_constant": 4.442, "refractive_index": 1.52, "tauc_gap_ev": 6.29, "bulk_modulus_gpa": 45.073, "shear_modulus_gpa": 27.05, "electronic_dielectric_constant": 2.284, "hse06_gap_between_levels_at_gamma_ev": 6.15, "failures": [], "structure_from_the_learned_potential": {"cubic_cell_side_angstrom": 11.15, "positions_angstrom": {"Al": [[8.359, 0.447, 7.778], [3.429, 8.341, 6.388], [1.617, 7.292, 4.226], [2.18, 6.851, 8.12]], "Ge": [[1.305, 3.715, 2.47], [1.002, 4.508, 5.495], [8.805, 8.436, 5.533], [3.394, 8.612, 10.451], [10.288, 0.474, 1.019], [3.058, 9.796, 3.45]], "O": [[7.18, 2.208, 0.239], [10.931, 0.984, 4.475], [9.709, 4.772, 8.644], [4.846, 0.806, 9.33], [6.258, 6.951, 10.84], [6.56, 10.997, 7.456], [8.881, 0.98, 1.88], [9.726, 10.525, 10.966], [0.096, 10.43, 6.457], [10.921, 8.688, 9.63], [2.194, 11.147, 4.091], [6.541, 8.785, 8.948], [4.684, 6.233, 1.802], [5.199, 4.786, 6.22], [0.622, 8.661, 4.64], [7.778, 6.542, 8.664], [2.913, 10.189, 9.835], [3.464, 7.571, 9.072], [1.128, 5.544, 8.426], [0.453, 3.017, 9.099], [2.194, 9.305, 2.039], [9.043, 4.084, 0.49], [10.142, 8.025, 6.61], [1.093, 6.227, 5.476], [7.21, 6.834, 2.198], [5.24, 4.12, 3.359], [7.562, 4.355, 7.138], [2.904, 4.318, 2.217], [0.393, 4.338, 1.149], [9.197, 10.009, 4.839], [3.153, 8.449, 4.623], [1.481, 6.869, 2.572], [7.309, 4.195, 9.663], [10.419, 6.241, 10.904], [6.825, 2.15, 2.786], [2.38, 1.59, 10.041], [4.021, 0.457, 0.639], [7.541, 1.552, 8.834], [2.679, 4.061, 5.91], [0.26, 0.276, 9.163], [4.773, 9.2, 6.935], [3.423, 6.566, 6.747], [1.496, 2.003, 2.595], [10.951, 8.355, 1.083], [8.592, 7.116, 4.413], [4.643, 10.195, 2.864], [7.29, 8.642, 6.38], [9.141, 10.233, 8.439], [9.175, 1.004, 6.397], [5.538, 2.479, 7.452], [6.499, 11.039, 1.298], [0.202, 10.959, 2.21], [6.69, 2.895, 5.176], [3.637, 5.877, 4.259], [8.594, 8.075, 10.677], [6.507, 4.641, 0.923], [7.802, 4.651, 3.59], [11.142, 1.736, 0.163], [9.674, 5.91, 2.288], [11.122, 3.86, 6.697], [2.147, 7.686, 0.111], [1.712, 8.383, 7.111], [0.428, 4.061, 3.931], [4.736, 9.096, 0.392]], "Si": [[0.061, 4.337, 8.257], [0.761, 1.656, 9.886], [6.167, 6.214, 1.123], [1.354, 8.033, 1.477], [6.04, 1.245, 8.365], [10.122, 0.057, 5.532], [7.332, 1.264, 1.545], [10.343, 10.229, 9.479], [10.171, 5.149, 0.94], [6.682, 3.474, 3.675], [7.532, 3.759, 0.031], [8.129, 4.968, 8.512], [0.358, 8.849, 6.214], [4.982, 10.458, 1.283], [6.265, 3.613, 6.54], [10.206, 7.854, 10.863], [8.327, 6.134, 3.161], [4.111, 5.138, 2.857], [0.914, 0.709, 3.358], [3.53, 0.486, 10.238], [6.283, 9.335, 7.432], [7.312, 7.615, 9.785], [3.747, 5.269, 5.79]]}}, "structure_relaxed_by_dft": {"cubic_cell_side_angstrom": 11.135, "positions_angstrom": {"Al": [[8.351, 0.455, 7.77], [3.424, 8.329, 6.391], [1.625, 7.269, 4.222], [2.173, 6.842, 8.121]], "Ge": [[1.306, 3.702, 2.45], [0.977, 4.491, 5.479], [8.795, 8.436, 5.523], [3.401, 8.594, 10.441], [10.279, 0.459, 1.024], [3.062, 9.774, 3.45]], "O": [[7.169, 2.199, 0.235], [10.927, 0.997, 4.467], [9.687, 4.769, 8.635], [4.848, 0.804, 9.334], [6.247, 6.942, 10.82], [6.555, 10.996, 7.45], [8.879, 0.988, 1.882], [9.715, 10.5, 10.948], [0.107, 10.423, 6.444], [10.913, 8.672, 9.603], [2.203, 11.132, 4.087], [6.525, 8.794, 8.942], [4.669, 6.237, 1.799], [5.177, 4.78, 6.208], [0.626, 8.641, 4.63], [7.764, 6.548, 8.644], [2.909, 10.175, 9.836], [3.472, 7.565, 9.048], [1.121, 5.535, 8.416], [0.444, 3.015, 9.094], [2.206, 9.281, 2.032], [9.026, 4.075, 0.494], [10.127, 8.02, 6.609], [1.071, 6.209, 5.463], [7.204, 6.828, 2.192], [5.235, 4.135, 3.366], [7.543, 4.362, 7.122], [2.908, 4.298, 2.199], [0.399, 4.33, 1.127], [9.189, 10.011, 4.83], [3.151, 8.427, 4.628], [1.479, 6.845, 2.568], [7.293, 4.201, 9.651], [10.4, 6.231, 10.88], [6.81, 2.153, 2.775], [2.38, 1.592, 10.042], [4.022, 0.45, 0.657], [7.543, 1.559, 8.833], [2.657, 4.038, 5.889], [0.26, 0.28, 9.15], [4.761, 9.202, 6.927], [3.399, 6.551, 6.737], [1.506, 1.99, 2.572], [10.939, 8.344, 1.076], [8.577, 7.108, 4.413], [4.651, 10.167, 2.87], [7.28, 8.643, 6.372], [9.125, 10.217, 8.42], [9.173, 1.02, 6.397], [5.532, 2.485, 7.457], [6.509, 11.011, 1.302], [0.209, 10.924, 2.213], [6.675, 2.888, 5.171], [3.6, 5.87, 4.249], [8.58, 8.071, 10.66], [6.491, 4.634, 0.928], [7.802, 4.643, 3.584], [11.125, 1.731, 0.172], [9.672, 5.906, 2.283], [11.087, 3.846, 6.69], [2.144, 7.665, 0.101], [1.708, 8.366, 7.104], [0.418, 4.035, 3.91], [4.749, 9.075, 0.393]], "Si": [[0.051, 4.331, 8.248], [0.762, 1.657, 9.88], [6.153, 6.212, 1.122], [1.354, 8.011, 1.473], [6.037, 1.251, 8.369], [10.117, 0.073, 5.524], [7.327, 1.259, 1.544], [10.332, 10.213, 9.458], [10.158, 5.141, 0.933], [6.675, 3.473, 3.671], [7.514, 3.754, 0.032], [8.11, 4.973, 8.497], [0.36, 8.838, 6.203], [4.991, 10.433, 1.291], [6.249, 3.613, 6.531], [10.191, 7.845, 10.842], [8.323, 6.129, 3.155], [4.099, 5.137, 2.85], [0.922, 0.705, 3.352], [3.529, 0.487, 10.241], [6.271, 9.335, 7.422], [7.296, 7.616, 9.769], [3.721, 5.253, 5.78]]}}, "run_times": ["melt and quench on the learned potential PET-MAD-S 1.6 (with VASP's single points, to correct its pressure), 6 runs (97 to 102 atoms): 6,346 to 8,531 s each on 4 vCPUs (AMD EPYC).", "r²SCAN+rVV10 relaxation in VASP, 6 runs (97 to 102 atoms): 377 to 26,385 s each on 16 vCPUs (AMD EPYC, Intel Xeon).", "r²SCAN response to a field in VASP, 4 runs (97 to 102 atoms): 741 to 1,053 s each on 16 vCPUs (AMD EPYC, Intel Xeon).", "r²SCAN+rVV10 force constants in VASP, 4 runs (97 to 102 atoms): 602 to 1,465 s each on 16 vCPUs (AMD EPYC, Intel Xeon).", "r²SCAN+rVV10 elastic constants in VASP, 5 runs (97 to 102 atoms): 1,114 to 2,651 s each on 16 vCPUs (AMD EPYC, Intel Xeon).", "HSE06 levels in VASP, 4 runs (97 to 102 atoms): 105 to 185 s each on 16 vCPUs (AMD EPYC, Intel Xeon).", "r²SCAN optical spectrum in VASP, 4 runs (97 to 102 atoms): 299 to 505 s each on 16 vCPUs (AMD EPYC, Intel Xeon).", "r²SCAN response to a field in VASP (again, by damped steps, as the Born charges had missed their sum rule) (99 atoms): 1,381 s on 16 vCPUs (AMD EPYC).", "r²SCAN+rVV10 elastic constants in VASP, with no result as it passed its time limit: 39,604 s on 16 vCPUs (AMD EPYC)."]}